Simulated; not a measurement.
{"film": "amorphous In–Ga oxide (In:Ga = 1:2)", "defect": "one added H", "method": "Plane-wave PAW DFT in VASP 6.6.1, with the potentials In_d, Ga_d_GW, Zn, O and H, at 450 eV, in a periodic amorphous cell of about 72 metal atoms, made self-consistent at the one k-point (¼, ¼, ¼). Each run begins with a rough one in PBEsol, which in a charged cell gives a BRMIX warning, as it starts from neutral atoms. Every run is a single point at a structure that r²SCAN relaxed in our DFT code, in a cell that a learned potential had quenched. A defect's structure is a minimum from a search about one site. It needn't be the lowest there, nor its charge the stable one. The cell has one defect for about 100 O, and a uniform background cancels any charge. Its O are matched to the perfect film's by the least movement, which also names any vacant site, and a distance from the defect is from the nearest of that site and its H. The O K edge is the absorption of X-rays by one O's 1s electron, in the dipole approximation, as the mean of three polarisations. The cell is made self-consistent, without spin, with a whole 1s electron or half of one taken from that O and from the cell, in the meta-GGA r²SCAN or LAK. With that density held, the empty levels are found at four special k-points. A line's energy is its level, plus the cost in total energy of the whole hole in the same functional, plus one constant for each method, which puts crystalline ZnO's highest peak at 537.6 eV, the median of seven published spectra, which span 1.1 eV. Lines are Gaussians, 1 eV wide at half height, and there are no vibrations or excitations of a second electron. Everything is for 528 to 548 eV. The edge is where the cross-section first reaches 0.25 Mb, the mean energy is weighted by it, and a peak is a maximum that stands out by 3% of the highest. An initial-state shift is the depth of r²SCAN's 1s level with no hole, less the mean in the perfect cell. For that, the levels of the half of the atoms that lie furthest from the defect are aligned with the perfect cell's. The O is the hydroxyl's, or at a vacancy the one within 4 Å whose level the vacancy changes most, up or down. It's compared with the O at the same site of the perfect film. A film's spectrum would be the mean over all its O. The initial-state shifts aren't corrected for the charged defect's periodic images or background. In, Ga and Zn count as bonded to O within 2.65, 2.35 and 2.5 Å, and to H within 2.45, 2.2 and 2.25, and H to O within 1.3.", "film's_making": "The film is modelled by 8 cubic, periodic and stoichiometric cells of 180 atoms, with no surface and no hydrogen of their own. A learned potential cooled each from a melt, at 10 K/ps from 1,900 to 700 K, at no pressure. r²SCAN relaxed the cells to zero pressure, though a cube keeps a shear stress of about 1 GPa, and aged them: it put a vacancy (neutral, and +2) or a proton at each O, or a hydride beside each metal atom, relaxed, undid that and relaxed again, and kept any form that was over 0.04 eV lower with no O–O or metal–metal bond. A wider search can still find lower ones. A sputtered or ALD film isn't made so, and its structure may differ.", "known_errors": "At three sites in r²SCAN with a whole hole, a 3×3×3 mesh in place of the four k-points changed the cross-section by 1% on average, and moved the edge and peaks by at most 0.1 eV, though a faint peak can come or go. No larger cell was tried, and no second code has repeated a spectrum.", "lab_check": "Six measured peaks of crystalline β-Ga₂O₃, In₂O₃ and Mg(OH)₂ were compared with our nearest ones. On the scale that we had fixed beforehand, from the highest peaks of ZnO and MgO, r²SCAN's with a whole hole were 1.0 eV off on average, or 30% of the peaks' spacing, which misses our bar of 15%. That matched different peaks of MgO, so after seeing the spectra we set the scale here on ZnO alone. On it the miss is 0.5 eV (15%) with a whole hole in either functional, which is no fresh test. Half a hole does as well on the oxides, but gives no separate first peak in the hydroxide. The heights weren't checked, and we found no measured spectrum of a film like these or of a defect.", "series": "O K edges: added H atoms in amorphous In–Ga oxide (In:Ga = 1:2)", "cell": {"name": "cell 4, site 100", "atoms_with_no_defect": "In24 Ga48 O108", "side_Å": 13.1, "film's_density_g/cm³": 5.82}, "charge": "+1", "hydrogen_is": "a hydroxyl", "atoms_within_4_Å_of_the_defect_or_described_below,_by_their_numbers_in_this_cell,_xyz_in_Å": "H 180: 0.00 0.00 0.00; O 103: -0.29 0.95 -0.07; O 149: 0.37 -1.59 -0.40; Ga 63: -1.08 1.60 -1.62; Ga 39: 0.32 2.48 0.84; Ga 51: 1.49 -1.36 -1.90; O 84: -2.14 -0.56 -1.81; Ga 71: 0.73 -2.50 1.24; O 77: 1.35 1.51 2.18; O 98: -0.72 -1.79 2.29; In 16: -1.29 -2.43 -1.53; O 120: 3.07 0.79 -0.18; O 163: 2.50 -1.77 1.28; O 92: 1.85 0.24 -2.79; O 174: -0.39 3.27 -1.07; O 100: -3.35 0.40 0.90; In 13: -2.74 -1.38 1.80; O 140: -0.69 1.12 -3.34; O 159: -2.51 -2.80 0.27; Ga 38: -3.68 0.21 -0.93; O 85: 0.36 -2.46 -2.90; Ga 32: 3.08 1.77 1.42; O 90: -2.93 1.70 -1.86; Ga 37: 3.04 1.44 -1.97; O 154: -1.01 3.36 1.72; O 169: 1.93 3.38 0.53", "about_this_form": ["The film doesn't go back once this defect is undone, so its changes include a lasting rearrangement."], "O": "atom 103", "is": "a hydroxyl's O", "neighbours_(and_how_many_O_each_metal_has)": "Ga at 1.86 Å (4 O), Ga at 1.88 Å (5 O); H at 0.994 Å", "from_the_defect_Å": 0.99, "in_the_perfect_film": "Ga at 1.88 Å (5 O), Ga at 1.90 Å (4 O), Ga at 1.92 Å (4 O)", "moved_from_there_Å": 0.42, "initial-state_shift_in_r²SCAN_eV": 0.82, "of_which_the_change_from_the_perfect_film_eV": 0.78, "absorption_in_the_perfect_film": {"cross-section_in_Mb_at_every_0.5_eV_from_528_eV": {"r²SCAN, whole hole": "0.00 0.00 0.00 0.00 0.00 0.00 0.01 0.04 0.10 0.21 0.39 0.59 0.86 1.19 1.30 1.21 0.97 0.84 0.89 0.86 0.75 0.67 0.64 0.70 0.72 0.65 0.53 0.47 0.43 0.37 0.34 0.35 0.36 0.38 0.35 0.30 0.27 0.26 0.28 0.29 0.31", "r²SCAN, half a hole": "0.00 0.00 0.00 0.00 0.00 0.01 0.03 0.06 0.11 0.20 0.29 0.40 0.59 0.85 1.11 1.20 1.13 1.11 1.16 1.10 1.03 0.89 0.84 0.92 0.92 0.80 0.74 0.71 0.59 0.48 0.45 0.45 0.48 0.48 0.41 0.36 0.32 0.31 0.32 0.33 0.37", "LAK, whole hole": "0.00 0.00 0.00 0.00 0.00 0.00 0.01 0.04 0.10 0.21 0.39 0.57 0.83 1.16 1.26 1.21 1.02 0.86 0.85 0.80 0.69 0.61 0.59 0.69 0.71 0.63 0.51 0.45 0.42 0.36 0.33 0.33 0.35 0.37 0.34 0.29 0.27 0.26 0.27 0.28 0.31"}, "peaks_in_eV_(and_Mb)": {"r²SCAN, whole hole": "535.0 (1.30), 537.2 (0.90), 539.8 (0.72), 544.5 (0.38)", "r²SCAN, half a hole": "535.4 (1.20), 536.9 (1.16), 539.7 (0.94), 544.2 (0.49)", "LAK, whole hole": "535.0 (1.26), 539.8 (0.72), 544.5 (0.37)"}, "edge_eV": {"r²SCAN, whole hole": 532.64, "r²SCAN, half a hole": 532.76, "LAK, whole hole": 532.62}, "mean_energy_eV": {"r²SCAN, whole hole": 538.54, "r²SCAN, half a hole": 539.04, "LAK, whole hole": 538.52}}, "absorption_with_the_defect": {"cross-section_in_Mb_at_every_0.5_eV_from_528_eV": {"r²SCAN, whole hole": "0.00 0.00 0.00 0.00 0.00 0.00 0.00 0.00 0.00 0.01 0.02 0.07 0.16 0.30 0.52 0.86 1.06 1.00 0.90 0.92 1.10 1.18 1.19 1.06 0.82 0.73 0.75 0.78 0.75 0.67 0.60 0.55 0.51 0.50 0.42 0.34 0.32 0.34 0.34 0.33 0.31", "r²SCAN, half a hole": "0.00 0.00 0.00 0.00 0.00 0.00 0.00 0.00 0.01 0.02 0.04 0.08 0.14 0.21 0.32 0.52 0.81 1.06 0.97 0.83 0.82 0.86 0.91 0.95 0.96 0.92 0.93 1.03 1.08 1.00 0.91 0.83 0.82 0.76 0.58 0.47 0.44 0.44 0.42 0.38 0.38", "LAK, whole hole": "0.00 0.00 0.00 0.00 0.00 0.00 0.00 0.00 0.00 0.00 0.02 0.06 0.14 0.28 0.48 0.80 1.09 1.11 1.03 1.01 1.11 1.11 1.09 0.99 0.77 0.67 0.71 0.74 0.71 0.65 0.61 0.56 0.51 0.49 0.42 0.33 0.32 0.32 0.33 0.32 0.31"}, "peaks_in_eV_(and_Mb)": {"r²SCAN, whole hole": "536.0 (1.06), 538.8 (1.20), 541.5 (0.78)", "r²SCAN, half a hole": "536.6 (1.07), 539.8 (0.96), 541.9 (1.08)", "LAK, whole hole": "536.2 (1.13), 538.2 (1.13), 541.5 (0.74)"}, "edge_eV": {"r²SCAN, whole hole": 534.34, "r²SCAN, half a hole": 534.71, "LAK, whole hole": 534.4}, "mean_energy_eV": {"r²SCAN, whole hole": 539.97, "r²SCAN, half a hole": 540.73, "LAK, whole hole": 539.94}}, "change_from_the_perfect_film_eV": {"edge": {"r²SCAN, whole hole": 1.7, "r²SCAN, half a hole": 1.95, "LAK, whole hole": 1.78}, "mean energy": {"r²SCAN, whole hole": 1.43, "r²SCAN, half a hole": 1.69, "LAK, whole hole": 1.42}}, "run_times": ["r²SCAN ground state, with core levels and field gradients, in VASP, 2 runs (180 to 181 atoms): 476 to 738 s each on 16 vCPUs (AMD EPYC, Intel Xeon).", "r²SCAN single point with a core hole, and its absorption at that density, in VASP, 2 runs (180 to 181 atoms): 3,207 to 3,371 s each on 16 vCPUs (AMD EPYC).", "r²SCAN single point with half a core hole, and its absorption at that density, in VASP, 2 runs (180 to 181 atoms): 2,055 to 2,257 s each on 16 vCPUs (AMD EPYC, Intel Xeon).", "LAK single point with a core hole, and its absorption at that density, in VASP, 2 runs (180 to 181 atoms): 2,213 to 3,472 s each on 16 vCPUs (AMD EPYC, Intel Xeon).", "LAK ground state, with core levels and field gradients, in VASP, 2 runs (180 to 181 atoms): 792 to 946 s each on 16 vCPUs (AMD EPYC, Intel Xeon)."]}